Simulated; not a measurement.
{"material": "amorphous SiO₂/largely crystalline HfO₂ with an oxide layer of 50% Rb and 50% Tb", "family": "dipole layers between amorphous silica and largely crystalline hafnia", "design": {"dopant": "Rb", "codopant": "Tb", "share": 50}, "added_cations_1e14_per_cm2": {"Rb": 3.63, "Tb": 3.63}, "method": "Learned potentials made this structure. NEP89 quenched the two films, and PET-MAD relaxed them, and then, with every mass set to 25 u, melted the middle of the stack at 5000 K, held it at 3200 K for 4.5 ps, cooled it to 1400 K in 9 ps and then to 100 K, and relaxed it. r²SCAN in our DFT code at 500 eV (PAW, Γ point, dipole correction) then relaxed it for up to 12 steps, towards 0.12 eV/Å. Atoms tagged 0 stayed where the potentials put them, and those tagged 2 moved as one body. The undoped stacks' and crystalline oxides' values were calculated beforehand in our DFT code, with the same PAW files. A threshold shift is the vacuum step of a blank, which is the same stack with a layer of HfO₂, less this stack's. The learned potential is poor for open 4f shells, so it melted Y in place of Tb, and only the DFT relaxation tells the two apart. There Tb is trivalent, with its 4f electrons held in the core, so their levels are left out of the gap.", "check_against_measurements": "This method missed its check: for six elements, differences between mean shifts were 0.32 V off, where 0.25 was allowed and predicting no change gives 0.44. That supports a large change's direction, and not its size. The other quantities are unchecked. No measured shift was compared for Rb. No measured shift was compared for Tb.", "limits": "There is no silicon channel, gate metal or fixed charge, and the layer was put at the interface by hand. The potentials have no explicit long-range electrostatics. PET-MAD's energies favour large dipoles more than r²SCAN's do, so it probably exaggerates differences between layers. The slab's free faces can set its gap. The melt's height is fixed by an assumed volume for each oxide, which the added thickness mostly repeats.", "note": "This is one small glass. Its step scatters from glass to glass by 0.6 to 1.2 V, depending on the layer, so only the mean of many is a prediction. A state's shares are as our DFT code divides it among the atoms, and another division would give other shares.", "caution": "Some of these results are doubtful; see the notes after them.", "zero_of_the_shifts": "The blank only adds HfO₂ to HfO₂, which should shift nothing, yet its vacuum step lies 0.26 ± 0.05 V from that of the stack with no layer, for an unknown cause. So the zero of these shifts is unsure by about that much, and those from the blank were mostly more negative than the measured ones.", "threshold_shift_of_all_cells_V": {"mean": -1.155, "standard_error": 0.095, "cells": 125, "mean_from_the_stack_with_no_layer": -0.887}, "r2SCAN": {"vacuum_step_hafnia_less_silica_eV": -0.679, "slab_gap_eV": 4.086, "highest_filled_state_shares": {"Si": 0.0, "O": 0.92, "Hf": 0.07, "Rb": 0.01, "Tb": 0.0}, "lowest_empty_state_shares": {"Si": 0.11, "O": 0.57, "Hf": 0.2, "Rb": 0.08, "Tb": 0.05}, "threshold_shift_V": -0.282, "largest_force_left_eV_per_angstrom": 1.393, "dopants": {"Rb": {"effective_coordination_number": 5.18, "oxygen_bond_angstrom": 2.993, "share_of_its_oxygens_on_Si": 0.43, "share_of_its_oxygens_on_Hf": 0.62}, "Tb": {"effective_coordination_number": 5.49, "oxygen_bond_angstrom": 2.246, "share_of_its_oxygens_on_Si": 0.29, "share_of_its_oxygens_on_Hf": 0.71}}, "Si_O_Si_bridges": 45, "oxygens_on_one_Si": 6, "O_O_bonds": 0}, "structure_from_the_learned_potentials": {"cell_angstrom": [10.5, 10.5, 29.0], "elements": "Si O Si O O Si Si O Si O O O O Si O Si O O O O Si O Si O O Si Si Si O O O O Si O O Si O O O Si O O O Si O Si O O O O O O O Si Si O O O O O O O Si Si Si O Si O O Si O O Hf Hf Hf Hf Hf O O O Hf Hf O Hf Hf O O O O O O Hf O O O O O O Hf Hf O Hf O O O O O O Hf O O O Hf O Hf O Hf Hf O O O O O Hf O Hf O O O O O Hf Hf O Hf Hf O O O O O O O O Rb Rb Tb Tb O O O Tb Rb O O Tb O O Rb O", "tags": "1111001010010000000001011110000101010010101000101011001100011111111100112221222221112211211212121111121211121212221211212212121212211221211121221111111111111111", "positions_angstrom": [[7.135, 4.794, 8.876], [5.471, 2.376, 11.63], [1.778, 0.562, 11.715], [2.047, 9.838, 12.685], [0.617, 8.298, 5.569], [5.634, 7.336, 8.25], [5.604, 3.961, 11.247], [6.863, 6.361, 8.699], [10.0, 7.44, 10.651], [8.092, 10.269, 7.645], [0.619, 5.64, 5.705], [5.33, 8.271, 9.558], [3.835, 1.949, 5.079], [0.667, 4.243, 6.535], [4.625, 6.351, 7.424], [8.202, 0.136, 6.051], [4.425, 3.103, 7.32], [7.179, 9.641, 5.239], [0.771, 4.534, 8.133], [8.822, 2.155, 8.279], [4.677, 1.736, 8.158], [5.852, 4.158, 9.659], [8.435, 2.931, 6.912], [1.766, 0.22, 10.094], [6.976, 4.366, 12.045], [3.003, 5.746, 11.466], [4.288, 1.481, 10.996], [1.352, 7.004, 6.165], [7.817, 1.752, 5.928], [5.42, 7.312, 5.077], [9.778, 3.491, 6.212], [0.38, 8.601, 9.979], [3.579, 0.453, 5.722], [8.591, 2.368, 11.377], [2.006, 3.444, 6.102], [6.022, 9.458, 10.458], [9.753, 10.49, 5.57], [1.272, 7.04, 7.798], [3.453, 7.098, 12.142], [5.799, 8.831, 5.644], [6.19, 8.792, 11.92], [2.869, 7.014, 5.616], [3.016, 1.612, 11.966], [7.788, 0.97, 8.694], [6.238, 1.427, 8.482], [0.658, 9.84, 6.067], [8.395, 4.52, 9.862], [2.009, 0.063, 5.512], [10.495, 6.098, 9.933], [0.725, 9.852, 7.676], [7.245, 10.436, 10.01], [8.457, 7.729, 10.732], [3.978, 0.544, 7.3], [3.627, 3.347, 5.924], [0.273, 5.662, 12.804], [9.72, 0.435, 9.901], [5.976, 8.555, 7.236], [4.214, 4.76, 5.326], [7.401, 4.099, 7.436], [1.705, 5.121, 12.272], [10.418, 7.192, 12.265], [3.9, 1.992, 9.538], [8.447, 3.992, 11.385], [1.232, 5.867, 8.935], [9.462, 0.988, 11.484], [4.237, 4.676, 11.676], [0.518, 10.046, 9.296], [9.588, 4.647, 12.297], [4.566, 9.791, 5.161], [4.319, 6.324, 5.821], [0.437, 1.419, 12.038], [2.573, 5.779, 9.865], [6.899, 4.399, 22.391], [9.486, 2.646, 23.49], [4.236, 9.648, 23.482], [2.571, 4.227, 18.297], [9.488, 9.645, 23.487], [8.34, 0.899, 23.915], [5.49, 6.147, 21.906], [2.768, 6.148, 22.102], [1.652, 4.399, 22.393], [5.568, 6.15, 19.819], [6.768, 7.9, 20.279], [9.017, 6.039, 15.465], [9.486, 6.144, 23.489], [5.53, 4.401, 23.866], [1.384, 7.939, 20.28], [1.225, 2.674, 17.916], [0.28, 7.901, 23.856], [3.53, 2.352, 19.041], [9.123, 0.807, 20.017], [1.653, 7.899, 22.386], [3.723, 8.31, 16.508], [8.338, 4.399, 23.917], [1.535, 6.072, 18.236], [0.279, 4.394, 23.863], [6.474, 0.697, 16.662], [1.326, 0.831, 20.173], [4.748, 10.039, 16.422], [2.304, 0.952, 18.23], [6.292, 2.888, 18.166], [6.902, 7.894, 22.387], [3.337, 4.452, 16.62], [2.765, 2.651, 22.106], [6.258, 0.875, 19.998], [3.8, 10.097, 18.709], [4.235, 7.646, 19.696], [0.241, 2.641, 21.907], [5.245, 2.862, 19.8], [8.02, 6.145, 22.096], [6.769, 6.156, 18.179], [5.487, 2.657, 21.906], [6.903, 0.899, 22.388], [2.765, 9.649, 22.094], [10.354, 9.752, 19.741], [5.529, 0.9, 23.854], [7.588, 0.899, 18.287], [5.286, 9.409, 19.791], [8.339, 7.891, 23.915], [9.349, 4.812, 19.22], [8.015, 2.65, 22.101], [3.089, 7.902, 23.913], [6.709, 4.388, 20.272], [4.236, 2.65, 23.492], [1.339, 4.422, 20.289], [1.65, 0.898, 22.388], [9.412, 7.82, 19.754], [3.089, 0.897, 23.913], [0.208, 5.676, 14.404], [0.238, 9.65, 21.902], [5.53, 7.899, 23.858], [7.971, 7.96, 18.376], [7.772, 4.244, 18.093], [3.089, 4.402, 23.923], [4.238, 6.149, 23.492], [0.267, 6.169, 19.799], [5.488, 9.644, 21.899], [1.09, 9.754, 18.086], [7.988, 4.522, 16.114], [4.227, 4.721, 19.488], [0.245, 6.144, 21.909], [9.211, 7.141, 17.016], [0.279, 0.894, 23.861], [8.012, 9.646, 22.105], [5.167, 6.124, 15.589], [7.052, 1.966, 14.403], [2.583, 8.046, 18.308], [8.119, 8.432, 12.714], [4.697, 10.408, 10.909], [8.852, 10.463, 12.538], [8.791, 2.465, 17.99], [10.312, 2.673, 19.684], [0.901, 9.456, 15.298], [6.238, 9.111, 18.068], [5.059, 9.797, 14.494], [4.088, 9.02, 12.814], [3.131, 0.742, 16.385], [8.815, 9.767, 18.068], [2.222, 3.014, 14.719], [7.892, 7.103, 14.35]]}, "structure_after_r2SCAN": {"cell_angstrom": [10.5, 10.5, 29.0], "elements": "Si O Si O O Si Si O Si O O O O Si O Si O O O O Si O Si O O Si Si Si O O O O Si O O Si O O O Si O O O Si O Si O O O O O O O Si Si O O O O O O O Si Si Si O Si O O Si O O Hf Hf Hf Hf Hf O O O Hf Hf O Hf Hf O O O O O O Hf O O O O O O Hf Hf O Hf O O O O O O Hf O O O Hf O Hf O Hf Hf O O O O O Hf O Hf O O O O O Hf Hf O Hf Hf O O O O O O O O Rb Rb Tb Tb O O O Tb Rb O O Tb O O Rb O", "tags": "1111001010010000000001011110000101010010101000101011001100011111111100112221222221112211211212121111121211121212221211212212121212211221211121221111111111111111", "positions_angstrom": [[7.173, 4.792, 8.881], [5.434, 2.34, 11.63], [1.777, 0.462, 11.733], [2.217, 9.82, 12.761], [0.617, 8.298, 5.569], [5.634, 7.336, 8.25], [5.676, 3.9, 11.218], [6.863, 6.361, 8.699], [10.039, 7.391, 10.892], [8.092, 10.269, 7.645], [0.619, 5.64, 5.705], [5.193, 8.296, 9.474], [3.835, 1.949, 5.079], [0.667, 4.243, 6.535], [4.625, 6.351, 7.424], [8.202, 0.136, 6.051], [4.425, 3.103, 7.32], [7.179, 9.641, 5.239], [0.771, 4.534, 8.133], [8.822, 2.155, 8.279], [4.677, 1.736, 8.158], [5.917, 4.084, 9.632], [8.435, 2.931, 6.912], [1.74, 0.116, 10.12], [7.032, 4.279, 12.042], [3.021, 5.619, 11.383], [4.24, 1.452, 11.002], [1.352, 7.004, 6.165], [7.817, 1.752, 5.928], [5.42, 7.312, 5.077], [9.778, 3.491, 6.212], [0.263, 8.577, 10.052], [3.579, 0.453, 5.722], [8.609, 2.304, 11.325], [2.006, 3.444, 6.102], [5.957, 9.428, 10.398], [9.753, 10.49, 5.57], [1.272, 7.04, 7.798], [3.314, 6.965, 12.171], [5.799, 8.831, 5.644], [6.085, 8.574, 11.741], [2.869, 7.014, 5.616], [2.933, 1.635, 11.914], [7.788, 0.97, 8.694], [6.238, 1.427, 8.482], [0.658, 9.84, 6.067], [8.428, 4.51, 9.862], [2.009, 0.063, 5.512], [10.433, 6.127, 9.928], [0.725, 9.852, 7.676], [7.193, 10.38, 9.964], [8.545, 7.642, 11.294], [3.978, 0.544, 7.3], [3.627, 3.347, 5.924], [0.495, 5.4, 12.706], [9.669, 0.396, 9.893], [5.976, 8.555, 7.236], [4.214, 4.76, 5.326], [7.401, 4.099, 7.436], [1.82, 4.73, 12.067], [10.869, 6.967, 12.285], [3.89, 1.962, 9.533], [8.499, 3.922, 11.365], [1.178, 5.885, 8.948], [9.384, 0.87, 11.511], [4.372, 4.722, 11.604], [0.467, 9.981, 9.315], [9.652, 4.531, 12.302], [4.566, 9.791, 5.161], [4.319, 6.324, 5.821], [0.376, 1.195, 12.099], [2.569, 5.772, 9.809], [7.447, 3.579, 22.104], [10.035, 1.826, 23.202], [4.784, 8.828, 23.195], [3.156, 3.403, 18.0], [10.037, 8.825, 23.2], [8.888, 0.079, 23.628], [6.038, 5.327, 21.619], [3.317, 5.328, 21.815], [2.201, 3.579, 22.106], [6.106, 5.326, 19.538], [7.309, 7.093, 19.991], [9.244, 5.408, 15.167], [10.034, 5.324, 23.202], [6.078, 3.581, 23.579], [1.939, 7.139, 19.977], [1.815, 1.851, 17.591], [0.828, 7.081, 23.568], [4.097, 1.516, 18.765], [9.69, 0.008, 19.72], [2.201, 7.079, 22.099], [4.227, 7.564, 16.123], [8.887, 3.579, 23.63], [2.116, 5.242, 17.956], [0.828, 3.574, 23.576], [7.145, -0.168, 16.393], [1.892, 0.005, 19.858], [5.4, 9.206, 16.245], [2.891, 0.127, 17.901], [6.882, 2.047, 17.882], [7.45, 7.074, 22.1], [3.907, 3.621, 16.309], [3.314, 1.831, 21.818], [6.817, 0.05, 19.709], [4.378, 9.27, 18.399], [4.779, 6.829, 19.411], [0.79, 1.821, 21.62], [5.812, 2.029, 19.517], [8.568, 5.325, 21.808], [7.312, 5.354, 17.915], [6.035, 1.837, 21.619], [7.451, 0.079, 22.1], [3.314, 8.829, 21.807], [10.924, 8.934, 19.453], [6.077, 0.08, 23.567], [8.204, 0.145, 18.042], [5.832, 8.582, 19.52], [8.888, 7.071, 23.628], [9.911, 4.032, 18.923], [8.563, 1.83, 21.814], [3.638, 7.082, 23.626], [7.264, 3.572, 19.97], [4.785, 1.83, 23.205], [1.911, 3.608, 19.991], [2.198, 0.078, 22.101], [9.972, 6.998, 19.477], [3.637, 0.077, 23.626], [0.55, 5.3, 14.308], [0.786, 8.83, 21.615], [6.078, 7.079, 23.571], [8.502, 7.153, 18.133], [8.319, 3.464, 17.821], [3.637, 3.582, 23.636], [4.786, 5.329, 23.204], [0.835, 5.356, 19.517], [6.037, 8.824, 21.612], [1.654, 8.947, 17.773], [8.41, 3.77, 15.833], [4.796, 3.886, 19.184], [0.793, 5.324, 21.622], [9.713, 6.346, 16.761], [0.828, 0.074, 23.574], [8.56, 8.826, 21.818], [5.412, 5.389, 14.972], [6.865, 1.705, 14.477], [3.14, 7.226, 17.994], [7.671, 8.489, 13.182], [4.68, 10.386, 10.978], [8.65, 10.422, 12.547], [9.382, 1.704, 17.682], [10.909, 1.872, 19.387], [1.157, 8.301, 15.071], [6.725, 8.228, 17.762], [5.823, 9.032, 14.265], [4.188, 8.767, 12.85], [3.818, -0.042, 16.089], [9.35, 8.947, 17.82], [2.091, 2.289, 14.786], [8.065, 6.661, 14.319]]}, "notes_on_the_results": {"known_limit": "Where our DFT code holds a lanthanide's 4f shell in the core, it uses pslibrary's PAW files with an added f projector. That projector was set by agreement with VASP, so a repeat in VASP isn't wholly independent. "}, "run_times": ["melt and quench of 2 cells with the learned potential PET-MAD, 64 runs (160 atoms): 2,003 to 4,885 s each on 4 vCPUs (AMD EPYC, Intel Xeon).", "r²SCAN relaxation in our DFT code, 125 runs (160 atoms): 117 to 984 s each on 16 vCPUs (AMD EPYC, Intel Xeon).", "HSE06 single point in our DFT code, 4 runs (160 atoms): 508 to 634 s each on 16 vCPUs (AMD EPYC)."]}